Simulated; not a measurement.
{"defect": "interstitial O", "place": "5.6 Å into the 4H-SiC from interface 1, the Si face, (0001), of 4H-SiC under SiO₂", "stack": "SiO₂ on the polar faces of 4H-SiC (model 3)", "series": ["interstitial O in a stack of SiO₂ on the polar faces of 4H-SiC (model 3), by its depth at interface 1, the Si face, (0001), of 4H-SiC under SiO₂"], "model": "The clean cell has 280 atoms and is 11.1 × 11.1 Å in the plane. It repeats 15 Å of 4H-SiC and 12 Å of amorphous SiO₂, with no vacuum. In the plane the 4H-SiC has r²SCAN's lattice constant (a = 3.078 Å). The film is one small, fully bonded network of about 2.2 g/cm³, which stands in for the glass. Interface 1 has 11 Si–O bonds to the film, with one C adatom on a hollow between three Si (the H3 site). Interface 2 has six C–Si and three C–O bonds to the film. The cell is one of 48 networks that were annealed by switching bonds under a model of springs, with eight H atoms on chosen sorts of site. The learned potential PET-MAD relaxed the lowest, and r²SCAN chose among eight for a low energy, a clean gap, a small field in the channel and a usual density. The cell was aged until 47 anneals and pushes with PET-MAD proposed nothing that r²SCAN put 0.01 eV lower. r²SCAN then relaxed its atoms and its period. A real interface has many local structures, and this is only one.", "method": "Plane-wave PAW DFT in our DFT code, with waves that fade out about a cutoff of 510 eV and end at 561, the one k-point (¼, ¼, ¼) and 0.01 eV of Gaussian smearing. The meta-GGA r²SCAN and the screened hybrid HSE06 each relaxed all the atoms, at a fixed lattice. The learned potential PET-MAD, which knows no charge, relaxed 68 starts near this site and proposed 29 forms. Rough neutral single points, and then the relaxed states' orbitals, suggested which charges could be stable with the Fermi level between about -0.3 and 3.4 eV on HSE06's scale below. No charge past ±4 was tried, nor past ±2 in a cell that differs from the clean one only by an O atom or an added H. r²SCAN relaxed the likeliest forms, and some that were built by rule, with the charge +2, +1, 0, −1 or −2. In each charge that it held, it also relaxed any new form among the lowest two that another learned potential found from those forms and 32 or more distortions. That search had two rounds, whose starts and forms are counted together, repeats included. The second had more and other distortions, and handed up to twice as many forms to r²SCAN. HSE06 relaxed the lowest of them and further starts, with the charge +2, +1, 0, −1 or −2. Each charge's lowest state was then solved again, in every functional, with a free spin and a search for lower electronic states. A charge counts only if it stays at the defect. Its periodic images are removed by this study's own solution of Komsa and Pasquarello's model, with a Gaussian charge and a fitted dipole between layers of calculated permittivity, lined up at the far atoms. As a check, HSE06 relaxed each state again in a cell of twice the area, without that search. A layer's band edges are calculated apart, in the same functional on a k-mesh, and lined up by the potential at its inner atoms. They are the bulk material's, and lack a thin layer's confinement, though a monolayer's are those of the lone sheet. A crystal's have r²SCAN's shift from spin–orbit coupling, which nothing else has, and a glass's lie in the tails of its bands. No energy has vibrations or temperature.", "known_errors": "Against 10 measured levels of dangling bonds at Si and SiC under SiO₂, HSE06 was 0.58 eV off on average (28% of the gap). That failed our check, as it did no better between like cases than predicting no change. On Si its +1/0 levels were on average 0.31 eV too low (28%), and its 0/−1 levels 0.13 eV too high (12%). On SiC those of a C adatom over a second-layer C, which may not be the measured centre, were 2.01 eV too high (62%). On the hollow site, which was tried afterwards, its +1/0 level was 0.43 eV too low (13%), and its 0/−1 level 0.92 eV too high (28%). Against 46 measured levels of main-group defects in bulk crystals, placed in the middle of such stacks' channels, HSE06 gave a value for 43, and was 0.13 eV off on average (7% of the gap). That missed our marks, but beat predicting no change between like cases. Against 24 measured levels of transition metals placed likewise, HSE06 was 0.18 eV off on average (13% of the gap). That passed our check. Against 9 measured levels in insulators, which are less surely assigned, HSE06 gave a value for 7, and was 0.54 eV off on average (8% of the insulator's calculated gap), mostly too low. That missed our marks, but beat predicting no change between like cases. Against 36 measured valence offsets at insulators, HSE06 was 0.73 eV off on average (36% of their size), mostly too low. That missed our marks, but beat predicting no change between like cases. HSE06's isotropic hyperfine couplings were a median of 22% from 9 measured ones. That missed our marks, but beat predicting no change between like cases. This stack's HSE06 barrier for holes from 4H-SiC into amorphous SiO₂, at its (0001) face, is 0.30 eV (11%) under the median of 4 laboratories' measurements, which span 1.1 eV. This stack's HSE06 barrier for electrons from the valence edge of 4H-SiC into amorphous SiO₂, at its (0001) face, is 1.05 eV (18%) under one laboratory's measurement. A 4×4 k-mesh moved r²SCAN's formation energies of seven defects by up to 0.03 eV (about 1%) in a stack on Si that is 12 Å wide, and a Si vacancy's by 0.18 eV (about 5%) in one of 11 Å. The search for forms had one round unless the method says two, and it can miss a lower one, above all in a glass. After one round, a harder search put some charge over 0.1 eV lower in r²SCAN in 18 of 70 random defects, by 0.55 eV on average (19% of those formation energies) and up to 1.3. After two, a third round did so in 8 of 50 others, by 0.47 eV on average (23% of those formation energies) and up to 1.0. A state with fewer than two unpaired electrons had our DFT code's light search for lower electronic states, and its standard one lowered none of 180 such states. In 139 defects, VASP's r²SCAN levels on the same structures differed by 0.02 eV on average (0.8% of the first layer's HSE06 gap).", "notes": ["In a cell of twice the area, charge −1 didn't stay at the defect or gave no result, so it may be bound only by the small cell.", "In charge +2 it lies 6.8 Å into the 4H-SiC from interface 1, the Si face, (0001), of 4H-SiC under SiO₂.", "In charge +1 it lies 6.9 Å into the 4H-SiC from interface 1, the Si face, (0001), of 4H-SiC under SiO₂.", "In charge −2 it lies 7.0 Å into the 4H-SiC from interface 2, the C face, (000-1), of 4H-SiC under SiO₂.", "At a level outside the gap of 4H-SiC, one of the two charges would in time give its carrier to those bands. It stays at the defect here, since this thin cell's gap is wider or its own atoms hold it."], "conventions": "Edges, levels and orbitals count from each functional's own valence edge of 4H-SiC, where that layer comes nearest to the defect. A formation energy has the Fermi level there, and exchanges atoms with O₂ molecules. Atoms keep their numbers in the clean stack. The near atoms' places count from the defect's centre, with z across the layers. Each is at its periodic image nearest that, so a bond may cross the cell's edge. An IAO charge is an atom's charge in our DFT code's intrinsic atomic orbitals. A distortion includes any shift of whole layers against each other, which so small a cell can exaggerate.", "band_edges_eV": {"HSE06": {"4H-SiC": {"valence": 0.0, "conduction": 3.13}, "amorphous SiO₂": {"valence": -2.44, "conduction": 5.03}}, "HISS": {"4H-SiC": {"valence": 0.0, "conduction": 3.67}, "amorphous SiO₂": {"valence": -2.81, "conduction": 5.73}}, "TASK": {"4H-SiC": {"valence": 0.0, "conduction": 2.96}, "amorphous SiO₂": {"valence": -2.22, "conduction": 6.28}}, "r²SCAN": {"4H-SiC": {"valence": 0.0, "conduction": 2.6}, "amorphous SiO₂": {"valence": -2.01, "conduction": 4.36}}, "G₀W₀ from HSE06, in the bulk crystal, on HSE06's scale, with no like correction to the defect's levels": {"known_error": "G₀W₀'s edges aren't shown to be better than the hybrids'. It has no vertex terms or vibrations, its gap of Si is 1.41 eV, or 26% over the 1.12 measured at room temperature, and a start from r²SCAN made seven crystals' gaps 6 to 15% narrower.", "4H-SiC": {"valence": -0.68, "conduction": 3.01}}}, "lowest held charges as the Fermi level rises through the gap of 4H-SiC": {"HSE06": ["+1", "0", "−2"], "HISS": ["+1", "0", "−2"], "TASK": ["+1", "0", "−2"], "r²SCAN": ["+1", "0", "−2"]}, "charge_transition_levels": [{"charges": "+2/+1", "eV": {"HSE06": -0.25, "HISS": -0.2, "TASK": -0.47, "r²SCAN": -0.49}, "against 4H-SiC": {"under the valence edge": ["HSE06", "HISS", "TASK", "r²SCAN"]}, "in_HSE06": {"both_charges_can_be_the_lowest": true, "mass_weighted_distortion_angstrom_root_u": 0.9, "from the edges of 4H-SiC, eV": {"over_valence": -0.25, "under_conduction": 3.38}, "from the edges of amorphous SiO₂, eV": {"over_valence": 2.19, "under_conduction": 5.28}, "at the fixed atoms of charge +2": {"vertical_level_eV": 0.22, "relaxation_energy_eV": 0.47}, "eV in a cell of twice the area": -0.29}}, {"charges": "+1/0", "eV": {"HSE06": 0.28, "HISS": 0.61, "TASK": 0.08, "r²SCAN": 0.02}, "against 4H-SiC": {"in the gap": ["HSE06", "HISS", "TASK", "r²SCAN"]}, "in_HSE06": {"both_charges_can_be_the_lowest": true, "mass_weighted_distortion_angstrom_root_u": 8.3, "note": "The two charges differ in their bonds, so the distortion and any relaxation energy include that rebonding, which may have a barrier.", "from the edges of 4H-SiC, eV": {"over_valence": 0.28, "under_conduction": 2.85}, "from the edges of amorphous SiO₂, eV": {"over_valence": 2.73, "under_conduction": 4.75}, "at the fixed atoms of charge +1": {"vertical_level_eV": 2.07, "relaxation_energy_eV": 1.79}, "eV in a cell of twice the area": 0.15}}, {"charges": "0/−1", "eV": {"HSE06": 3.59, "HISS": 4.1, "TASK": 3.37, "r²SCAN": 3.07}, "against 4H-SiC": {"over the conduction edge": ["HSE06", "HISS", "TASK", "r²SCAN"]}, "in_HSE06": {"both_charges_can_be_the_lowest": false, "from the edges of 4H-SiC, eV": {"over_valence": 3.59, "under_conduction": -0.46}, "from the edges of amorphous SiO₂, eV": {"over_valence": 6.03, "under_conduction": 1.44}, "at the fixed atoms of charge −1": {"vertical_level_eV": 3.15, "relaxation_energy_eV": 0.44}}}, {"charges": "0/−2", "eV": {"HSE06": 2.68, "HISS": 3.1, "TASK": 2.21, "r²SCAN": 2.18}, "against 4H-SiC": {"in the gap": ["HSE06", "HISS", "TASK", "r²SCAN"]}, "in_HSE06": {"both_charges_can_be_the_lowest": true, "note": "The two charges differ in their bonds, so the distortion and any relaxation energy include that rebonding, which may have a barrier.", "from the edges of 4H-SiC, eV": {"over_valence": 2.68, "under_conduction": 0.46}, "from the edges of amorphous SiO₂, eV": {"over_valence": 5.12, "under_conduction": 2.35}, "eV in a cell of twice the area": 2.73}}, {"charges": "−1/−2", "eV": {"HSE06": 1.76, "HISS": 2.09, "TASK": 1.05, "r²SCAN": 1.3}, "against 4H-SiC": {"in the gap": ["HSE06", "HISS", "TASK", "r²SCAN"]}, "in_HSE06": {"both_charges_can_be_the_lowest": false, "note": "The two charges differ in their bonds, so the distortion and any relaxation energy include that rebonding, which may have a barrier.", "from the edges of 4H-SiC, eV": {"over_valence": 1.76, "under_conduction": 1.37}, "from the edges of amorphous SiO₂, eV": {"over_valence": 4.21, "under_conduction": 3.26}}}], "U = E(q+1) + E(q−1) − 2E(q), in eV, by q": {"+1": {"HSE06": 0.53, "HISS": 0.81, "TASK": 0.55, "r²SCAN": 0.5}, "0": {"HSE06": 3.31, "HISS": 3.49, "TASK": 3.3, "r²SCAN": 3.05}, "−1": {"HSE06": -1.83, "HISS": -2.01, "TASK": -2.32, "r²SCAN": -1.77}}, "charge_states": [{"charge": "+2", "formation_energy_eV": {"HSE06": 0.91, "HISS": 0.33, "r²SCAN": 1.41}, "in_HSE06": {"net_spin_moment_mu_B": 0, "atoms": [{"atom": "O281", "bonds_angstrom": {"C98": 1.32, "Si114": 1.824, "Si83": 1.86}, "bond_angles_degrees": [108.5, 112.0, 139.4], "iao_charge": -0.5}, {"atom": "Si83", "bonds_angstrom": {"C71": 1.819, "C65": 1.823, "C68": 1.848, "O281": 1.86}, "bond_angles_degrees": [92.9, 93.9, 111.5, 115.8, 116.0, 120.5], "iao_charge": 1.22, "iao_charge_in_the_clean_stack": 1.06}, {"atom": "C98", "bonds_angstrom": {"O281": 1.32, "Si115": 1.86, "Si112": 1.868}, "bond_angles_degrees": [112.3, 113.6, 134.0], "iao_charge": -0.13, "iao_charge_in_the_clean_stack": -1.06}, {"atom": "Si114", "bonds_angstrom": {"C100": 1.818, "C97": 1.82, "O281": 1.824, "C129": 1.835}, "bond_angles_degrees": [95.2, 96.7, 113.4, 113.4, 113.8, 121.0], "iao_charge": 1.21, "iao_charge_in_the_clean_stack": 1.06}], "new_bonds_angstrom": {"Si83–O281": 1.86, "C98–O281": 1.32, "Si114–O281": 1.82}, "broken_bonds_angstrom": {"Si83–C98": 2.65, "C98–Si114": 2.57}, "largest_move_of_a_host_atom_angstrom": {"within 5 Å": 0.58, "beyond": 0.09}, "localised_orbitals": [{"eV": 0.21, "spin": "both", "filling": 0.0, "share_on_the_near_atoms": 0.72, "largest_shares": {"C98": 0.5, "O281": 0.08}}], "included_correction_for_periodic_images_eV": 0.3, "near_atoms_angstrom": {"C98": [0.26, 0.46, -0.46], "Si112": [-1.35, -0.37, -0.01], "O281": [1.0, -0.29, -1.26], "C127": [-1.19, -0.35, 1.83], "Si115": [1.03, 2.1, -0.06], "Si143": [0.57, 0.16, 2.27], "Si114": [2.1, -1.31, -0.22], "C129": [1.85, -1.07, 1.58], "C94": [-1.51, -2.05, -0.79], "C95": [-2.45, 0.91, -0.76], "C130": [1.03, 1.92, 1.78], "Si83": [0.68, 0.06, -3.05], "C101": [-0.31, 3.15, -0.77], "Si113": [-2.0, 2.62, -0.09], "Si110": [-0.27, -3.3, -0.16], "C97": [1.48, -2.91, -0.84], "C68": [-0.65, 1.33, -3.27], "Si140": [-2.45, 0.88, 2.5], "C65": [0.19, -1.66, -3.39], "C100": [3.67, -0.63, -0.83], "C71": [2.38, 0.61, -3.38]}}, "change of HSE06's formation energy in a cell of twice the area, eV": 0.06}, {"charge": "+1", "formation_energy_eV": {"HSE06": 0.66, "HISS": 0.13, "r²SCAN": 0.92}, "in_HSE06": {"net_spin_moment_mu_B": 1, "atoms": [{"atom": "O281", "bonds_angstrom": {"C98": 1.382, "Si114": 1.751, "Si83": 1.76}, "bond_angles_degrees": [106.6, 109.7, 143.7], "iao_charge": -0.56}, {"atom": "C98", "bonds_angstrom": {"O281": 1.382, "Si115": 1.822, "Si112": 1.825}, "bond_angles_degrees": [113.2, 113.7, 133.0], "iao_charge": -0.44, "iao_charge_in_the_clean_stack": -1.06}, {"atom": "Si83", "bonds_angstrom": {"O281": 1.76, "C71": 1.83, "C65": 1.832, "C68": 1.866}, "bond_angles_degrees": [94.7, 95.3, 114.1, 114.1, 115.8, 119.6], "iao_charge": 1.24, "iao_charge_in_the_clean_stack": 1.06}, {"atom": "Si114", "bonds_angstrom": {"O281": 1.751, "C100": 1.826, "C97": 1.83, "C129": 1.847}, "bond_angles_degrees": [95.9, 97.3, 112.1, 112.5, 117.0, 120.3], "iao_charge": 1.23, "iao_charge_in_the_clean_stack": 1.06}], "new_bonds_angstrom": {"Si83–O281": 1.76, "C98–O281": 1.38, "Si114–O281": 1.75}, "broken_bonds_angstrom": {"Si83–C98": 2.58, "C98–Si114": 2.52}, "largest_move_of_a_host_atom_angstrom": {"within 5 Å": 0.57, "beyond": 0.09}, "hirshfeld_spins": {"C98": 0.53, "O281": 0.08}, "hyperfine_couplings_MHz": [{"atom": "C98", "isotope": "C-13", "isotropic": 81.8, "principal_values": [8.1, 12.0, 225.2]}, {"atom": "Si115", "isotope": "Si-29", "isotropic": 32.9, "principal_values": [31.1, 32.1, 35.5]}, {"atom": "Si112", "isotope": "Si-29", "isotropic": 32.9, "principal_values": [31.1, 32.2, 35.3]}, {"atom": "O281", "isotope": "O-17", "isotropic": -3.7, "principal_values": [-25.0, 6.2, 7.6]}], "localised_orbitals": [{"eV": 2.04, "spin": "down", "filling": 0.0, "share_on_the_near_atoms": 0.71, "largest_shares": {"C98": 0.48}}], "included_correction_for_periodic_images_eV": 0.07, "near_atoms_angstrom": {"C98": [0.27, 0.45, -0.47], "Si112": [-1.32, -0.34, -0.03], "O281": [1.05, -0.33, -1.29], "C127": [-1.2, -0.35, 1.82], "Si115": [1.01, 2.06, -0.06], "Si143": [0.56, 0.17, 2.23], "Si114": [2.08, -1.29, -0.25], "C129": [1.86, -1.07, 1.57], "C94": [-1.51, -2.04, -0.79], "C95": [-2.48, 0.91, -0.76], "C130": [1.03, 1.94, 1.78], "Si83": [0.69, 0.04, -2.98], "C101": [-0.3, 3.17, -0.76], "Si113": [-2.0, 2.62, -0.09], "Si110": [-0.27, -3.29, -0.16], "C97": [1.48, -2.92, -0.84], "C68": [-0.63, 1.32, -3.26], "Si140": [-2.45, 0.88, 2.49], "C65": [0.19, -1.67, -3.4], "C100": [3.68, -0.63, -0.83], "C71": [2.38, 0.61, -3.39]}}, "change of HSE06's formation energy in a cell of twice the area, eV": 0.03, "higher_forms_without_the_electronic_search": {"r²SCAN": [{"eV_higher": 0.08, "net_spin_moment_mu_B": 1, "new_bonds_angstrom": {"Si82–O281": 1.75, "C97–O281": 1.39, "Si114–O281": 1.75}, "broken_bonds_angstrom": {"Si82–C97": 2.58, "C97–Si114": 2.52}}, {"eV_higher": 0.11, "net_spin_moment_mu_B": 1, "new_bonds_angstrom": {"C98–O281": 1.4, "Si112–O281": 1.76, "Si115–O281": 1.77}, "broken_bonds_angstrom": {"C98–Si112": 2.57, "C98–Si115": 2.53}}, {"eV_higher": 0.39, "net_spin_moment_mu_B": 1, "new_bonds_angstrom": {"Si83–O281": 1.61, "C98–O281": 1.35}, "broken_bonds_angstrom": {"Si83–C98": 2.82}}]}}, {"charge": "0", "formation_energy_eV": {"HSE06": 0.94, "HISS": 0.74, "r²SCAN": 0.94}, "in_HSE06": {"net_spin_moment_mu_B": 0, "atoms": [{"atom": "O281", "bonds_angstrom": {"C98": 1.399, "Si112": 1.595}, "bond_angles_degrees": [138.3], "iao_charge": -0.64}, {"atom": "C98", "bonds_angstrom": {"O281": 1.399, "Si83": 1.852, "Si114": 1.863, "Si115": 1.869}, "bond_angles_degrees": [88.3, 91.0, 115.4, 116.9, 118.1, 121.7], "iao_charge": -0.64, "iao_charge_in_the_clean_stack": -1.06}, {"atom": "Si112", "bonds_angstrom": {"O281": 1.595, "C95": 1.835, "C94": 1.838, "C127": 1.864}, "bond_angles_degrees": [84.8, 105.3, 107.4, 116.0, 117.9, 118.5], "iao_charge": 1.25, "iao_charge_in_the_clean_stack": 1.05}], "new_bonds_angstrom": {"C98–O281": 1.4, "Si112–O281": 1.6}, "broken_bonds_angstrom": {"C98–Si112": 2.8}, "largest_move_of_a_host_atom_angstrom": {"within 5 Å": 0.47, "beyond": 0.1}, "included_correction_for_periodic_images_eV": 0.0, "near_atoms_angstrom": {"O281": [0.0, 0.0, 0.0], "C98": [1.0, 0.25, -0.95], "Si112": [-1.52, -0.48, 0.03], "Si143": [0.51, 0.11, 2.13], "Si115": [1.17, 1.97, -0.22], "C127": [-1.32, -0.42, 1.88], "Si114": [2.05, -1.11, -0.25], "C130": [1.04, 1.87, 1.65], "C129": [1.89, -1.1, 1.6], "C95": [-2.47, 0.87, -0.77], "C94": [-1.6, -2.12, -0.79], "Si83": [0.66, 0.15, -2.77], "C101": [-0.25, 3.07, -0.79], "Si113": [-1.96, 2.56, -0.11], "C97": [1.46, -2.81, -0.82], "Si110": [-0.27, -3.3, -0.16], "Si140": [-2.49, 0.85, 2.51]}}, "change of HSE06's formation energy in a cell of twice the area, eV": -0.1, "higher_forms_without_the_electronic_search": {"HSE06": [{"eV_higher": 0.07, "net_spin_moment_mu_B": 0, "new_bonds_angstrom": {"C97–O281": 1.4, "Si110–O281": 1.6, "Si142–O281": 2.17}, "broken_bonds_angstrom": {"C97–Si110": 2.8}}], "r²SCAN": [{"eV_higher": 0.07, "net_spin_moment_mu_B": 0, "new_bonds_angstrom": {"C97–O281": 1.41, "Si110–O281": 1.59, "Si142–O281": 2.18}, "broken_bonds_angstrom": {"C97–Si110": 2.81}}, {"eV_higher": 0.21, "net_spin_moment_mu_B": 0, "new_bonds_angstrom": {"C98–O281": 1.41, "Si115–O281": 1.59}, "broken_bonds_angstrom": {"C98–Si115": 2.81}}, {"eV_higher": 0.27, "net_spin_moment_mu_B": 0, "new_bonds_angstrom": {"Si83–O281": 2.01, "C98–O281": 1.41, "Si114–O281": 1.59}, "broken_bonds_angstrom": {"C98–Si114": 2.79}}, {"eV_higher": 0.35, "net_spin_moment_mu_B": 0, "new_bonds_angstrom": {"C98–O281": 1.4, "Si114–O281": 1.59}, "broken_bonds_angstrom": {"C98–Si114": 2.82}}, {"eV_higher": 3.28, "net_spin_moment_mu_B": 2, "new_bonds_angstrom": {"Si110–O281": 1.85, "Si112–O281": 1.69, "Si114–O281": 1.87}}]}}, {"charge": "−1", "formation_energy_eV": {"HSE06": 4.53, "HISS": 4.84, "r²SCAN": 4.01}, "in_HSE06": {"net_spin_moment_mu_B": 1, "atoms": [{"atom": "O281", "bonds_angstrom": {"C98": 1.403, "Si112": 1.639, "Si143": 2.172}, "bond_angles_degrees": [103.8, 118.1, 137.9], "iao_charge": -0.66}, {"atom": "C98", "bonds_angstrom": {"O281": 1.403, "Si83": 1.853, "Si114": 1.861, "Si115": 1.867}, "bond_angles_degrees": [89.0, 92.0, 114.8, 116.2, 117.3, 123.1], "iao_charge": -0.65, "iao_charge_in_the_clean_stack": -1.06}, {"atom": "Si112", "bonds_angstrom": {"O281": 1.639, "C95": 1.855, "C94": 1.857, "C127": 1.886}, "bond_angles_degrees": [81.5, 101.5, 103.6, 117.1, 119.9, 120.2], "iao_charge": 1.07, "iao_charge_in_the_clean_stack": 1.05}], "new_bonds_angstrom": {"C98–O281": 1.4, "Si112–O281": 1.64, "Si143–O281": 2.17}, "broken_bonds_angstrom": {"C98–Si112": 2.84}, "largest_move_of_a_host_atom_angstrom": {"within 5 Å": 0.56, "beyond": 0.11}, "hirshfeld_spins": {"Si112": 0.18, "Si107": 0.08, "Si108": 0.08, "C95": 0.04}, "hyperfine_couplings_MHz": [{"atom": "Si112", "isotope": "Si-29", "isotropic": -103.9, "principal_values": [-146.5, -82.7, -82.4]}, {"atom": "C95", "isotope": "C-13", "isotropic": 41.7, "principal_values": [39.7, 40.0, 45.3]}, {"atom": "C94", "isotope": "C-13", "isotropic": 37.9, "principal_values": [36.1, 36.4, 41.2]}, {"atom": "O281", "isotope": "O-17", "isotropic": -33.9, "principal_values": [-35.5, -33.1, -33.0]}], "localised_orbitals": [{"eV": 3.32, "spin": "up", "filling": 1.0, "share_on_the_near_atoms": 0.41, "largest_shares": {"Si112": 0.17, "Si107": 0.07, "Si108": 0.06, "C95": 0.05}}], "included_correction_for_periodic_images_eV": 0.08, "near_atoms_angstrom": {"O281": [-0.04, -0.01, 0.03], "C98": [0.95, 0.24, -0.93], "Si112": [-1.61, -0.5, 0.07], "Si143": [0.51, 0.11, 2.13], "Si115": [1.16, 1.95, -0.21], "Si114": [2.04, -1.11, -0.25], "C127": [-1.3, -0.41, 1.93], "C130": [1.04, 1.87, 1.66], "C129": [1.89, -1.1, 1.61], "C95": [-2.46, 0.9, -0.8], "C94": [-1.57, -2.14, -0.81], "Si83": [0.64, 0.15, -2.75], "C101": [-0.24, 3.07, -0.79], "Si113": [-1.96, 2.56, -0.12], "C97": [1.46, -2.81, -0.82], "Si110": [-0.27, -3.3, -0.17], "Si140": [-2.48, 0.85, 2.51]}}, "higher_forms_without_the_electronic_search": {"HSE06": [{"eV_higher": 0.2, "net_spin_moment_mu_B": 1, "new_bonds_angstrom": {"C98–O281": 1.4, "Si115–O281": 1.64}, "broken_bonds_angstrom": {"C98–Si115": 2.84}}], "r²SCAN": [{"eV_higher": 0.07, "net_spin_moment_mu_B": 1, "new_bonds_angstrom": {"C97–O281": 1.41, "Si110–O281": 1.64, "Si142–O281": 2.16}, "broken_bonds_angstrom": {"C97–Si110": 2.85}}, {"eV_higher": 0.2, "net_spin_moment_mu_B": 1, "new_bonds_angstrom": {"C98–O281": 1.41, "Si115–O281": 1.64}, "broken_bonds_angstrom": {"C98–Si115": 2.85}}, {"eV_higher": 0.5, "net_spin_moment_mu_B": 1, "new_bonds_angstrom": {"Si110–O281": 1.72, "Si112–O281": 1.72, "Si114–O281": 1.86}}, {"eV_higher": 0.55, "net_spin_moment_mu_B": 1, "new_bonds_angstrom": {"Si79–O281": 1.91, "Si82–O281": 1.77, "Si87–O281": 1.91, "Si110–O281": 1.76}}]}}, {"charge": "−2", "formation_energy_eV": {"HSE06": 6.3, "HISS": 6.93, "r²SCAN": 5.31}, "in_HSE06": {"net_spin_moment_mu_B": 0, "atoms": [{"atom": "O281", "bonds_angstrom": {"Si110": 1.759, "Si82": 1.779, "Si87": 1.792, "Si79": 1.793}, "bond_angles_degrees": [108.6, 108.7, 109.2, 109.2, 109.7, 111.4], "iao_charge": -0.9}], "new_bonds_angstrom": {"Si79–O281": 1.79, "Si82–O281": 1.78, "Si87–O281": 1.79, "Si110–O281": 1.76}, "largest_move_of_a_host_atom_angstrom": {"within 5 Å": 0.17, "beyond": 0.05}, "included_correction_for_periodic_images_eV": 0.32, "near_atoms_angstrom": {"C98": [0.6, 0.12, -0.8], "Si112": [-1.13, -0.35, -0.14], "C127": [-1.12, -0.35, 1.76], "Si115": [1.04, 1.85, -0.18], "Si114": [1.91, -1.09, -0.19], "Si143": [0.61, 0.14, 2.27], "C95": [-2.39, 0.89, -0.77], "C94": [-1.62, -2.0, -0.7], "C130": [1.05, 1.86, 1.71], "C129": [1.89, -1.08, 1.68], "Si83": [0.6, 0.15, -2.71], "C101": [-0.25, 3.06, -0.78], "Si113": [-1.96, 2.6, -0.13], "C97": [1.58, -2.8, -0.71], "Si110": [-0.26, -3.31, -0.26], "Si140": [-2.4, 0.86, 2.43], "Si79": [-1.46, -2.15, -2.63], "O281": [-0.24, -3.31, -2.02], "Si82": [1.36, -2.86, -2.65], "Si87": [-0.65, -4.95, -2.62]}}, "change of HSE06's formation energy in a cell of twice the area, eV": 0.0, "higher_forms_without_the_electronic_search": {"r²SCAN": [{"eV_higher": 0.2, "net_spin_moment_mu_B": 0, "new_bonds_angstrom": {"Si110–O281": 1.72, "Si112–O281": 1.72, "Si114–O281": 1.73}}]}}], "to_add_to_HSE06's_formation_energies_eV": {"with O from amorphous SiO₂ that is in equilibrium with the element Si": 4.29}, "agreement_of_the_functionals": {"formation_energies_of_one_sign": "5 of 5"}, "run_times": ["r²SCAN relaxation in our DFT code, 33 runs (280 to 281 atoms): 40 to 995 s each on 16 vCPUs (AMD EPYC, AMD EPYC 9755, Intel Xeon, Intel Xeon 6975P-C).", "search of the defect's forms with the learned potential PET-MAD, 2 runs (281 atoms): 349 to 428 s each on 16 vCPUs (Intel Xeon).", "r²SCAN single point with a search for lower states in our DFT code, 7 runs (280 to 281 atoms): 90 to 977 s each on 16 vCPUs (AMD EPYC, AMD EPYC 9755, Intel Xeon).", "r²SCAN rough single points on the proposed forms in our DFT code, 8 runs (281 atoms): 60 to 197 s each on 16 vCPUs (AMD EPYC, Intel Xeon, Intel Xeon 6975P-C).", "relaxations with a learned potential, and not DFT, 7 runs (281 atoms): 8 to 19 s each on one shared H100.", "HSE06 relaxation in our DFT code (280 atoms): 263 s on 16 vCPUs (AMD EPYC).", "HSE06 single point with a search for lower states in our DFT code (280 atoms): 31 s on one H200.", "HSE06 relaxation in our DFT code, 12 runs (281 to 561 atoms): 14 to 78 s each on one H100.", "HSE06 single point with a search for lower states in our DFT code, 8 runs (281 atoms): 502 to 1,698 s each on 32 vCPUs (AMD EPYC, Intel Xeon).", "HISS single point with a search for lower states in our DFT code, 5 runs (281 atoms): 519 to 875 s each on 32 vCPUs (AMD EPYC, Intel Xeon).", "HISS single point with a search for lower states in our DFT code (280 atoms): 70 s on one H200.", "TASK single point with a search for lower states in our DFT code, 6 runs (280 to 281 atoms): 89 to 304 s each on 16 vCPUs (AMD EPYC, Intel Xeon).", "HSE06 relaxation in our DFT code (560 atoms): 70 s on one H200."]}